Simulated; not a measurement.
{"formula": "TiV2Ir", "space_group": "Ama2", "property": "relaxed structure and formation energy", "method": {"name": "r²SCAN", "program": "dft", "known_error": "On magnetic metals in our tests, it missed measured formation enthalpies by 0.08 eV per atom and volumes by 2% on average. Its competing phases and elements may have used one too. Put on one zero, their energies agreed within 0.13 meV per atom in nine of ten, but about one magnetic run in fifty ended in another state."}, "notes": ["A learned potential took the relaxation's first steps, and DFT finished it. No distortion of lower symmetry was looked for, except any that an order of spins or orbitals brings, so the crystal may be unstable against one.", "The values with spin–orbit coupling rest on a further run, with no atom moved and the spins started along c. All the others leave it out.", "The hull is built from a list of measured and predicted phases of these elements, in the same method. Most of those were relaxed by a learned potential and then loosely by DFT, which in a few left the potential's cell as it was.", "In our tests the cohesive energies of 22 transition metals missed by 0.4 eV per atom on average, and a compound carries its elements' errors in proportion.", "The states at the Fermi level are averaged over about 0.1 eV.", "A label such as V1 counts that element's sites, in the structure's order.", "The formation energy is relative to ω-Ti (lower in r²SCAN than its usual form), bcc V and fcc Ir.", "Our list of phases has no other structure of this formula, so none was compared."], "caution": "Some of these results are doubtful; see the notes after them.", "values": {"formation_energy_eV_per_atom": -0.573, "energy_above_hull_meV_per_atom": 42, "cohesive_energy_eV_per_atom": 5.86, "band_gap_eV": 0.0, "states_at_fermi_level_per_eV_per_atom": 0.73, "unenhanced_sommerfeld_coefficient_mJ_per_K2_per_mol_of_atoms": 1.72, "density_g_per_cm3": 10.06, "volume_Å3_per_atom": 14.12, "magnetic_order": "antiferromagnetic", "kind_of_order_is_decided_in_this_method": true, "net_moment_μB_per_formula_unit": 0.0, "formation_energy_with_spin_orbit_eV_per_atom": -0.581, "band_gap_with_spin_orbit_eV": 0.0, "states_at_fermi_level_with_spin_orbit_per_eV_per_atom": 0.74, "dimensions_of_bonding": 3, "is_polar": true, "nearest_neighbours_Å": {"Ti–V": 2.4, "V–V": 2.41, "V–Ir": 2.68}, "neighbours": {"Ti": "8 V (2 at 2.40 to 2.44 and 6 at 2.95 to 2.97 Å), 4 Ir (2 at 2.70, 1 at 2.71 and 1 at 2.73 Å) and 2 Ti at 2.96 Å", "V1": "6 V (2 at 2.41, 2 at 2.95 and 2 at 2.97 Å), 4 Ir (2 at 2.69 and 2 at 2.72 Å) and 4 Ti (2 at 2.95 and 2 at 2.97 Å)", "V2": "4 Ti (1 at 2.40, 1 at 2.44 and 2 at 2.96 Å), 4 Ir (2 at 2.68, 1 at 2.69 and 1 at 2.72 Å) and 6 V (2 at 2.95 and 4 at 2.97 Å)", "Ir": "8 V (2 at 2.68, 3 at 2.69 and 3 at 2.72 Å) and 4 Ti (2 at 2.70, 1 at 2.71 and 1 at 2.73 Å) [icosahedron]"}, "lowest_mixture_of_other_formulas": [{"formula": "V3Ir", "space_group": "Pm-3n", "share_of_atoms": 0.5, "formation_energy_eV_per_atom": -0.563, "structure_is_from": "the Materials Project"}, {"formula": "Ti2VIr", "space_group": "Fm-3m", "share_of_atoms": 0.5, "formation_energy_eV_per_atom": -0.667, "structure_is_from": "the Materials Project"}], "energy_above_that_mixture_meV_per_atom": 42}, "structure": {"cell": {"a": 4.813, "b": 6.847, "c": 6.855}, "sites": [["Ti", "4b", 0.25, 0.1253, 0], ["V", "4a", 0, 0, 0.3724], ["V", "4b", 0.25, 0.3733, 0.2485], ["Ir", "4b", 0.25, 0.2461, 0.6238]], "relaxed_in": "r²SCAN", "before_relaxation": {"source": "a calculated one from the Open Quantum Materials Database", "space_group": "Ama2", "cell": {"a": 4.825, "b": 6.834, "c": 6.842}, "sites": [["Ti", "4b", 0.25, 0.1252, 0], ["V", "4a", 0, 0, 0.372], ["V", "4b", 0.25, 0.373, 0.2485], ["Ir", "4b", 0.25, 0.2453, 0.6234]]}}, "notes_on_the_results": {"notes": ["The relaxed crystal is itself among the listed phases, one from OQMD.", "DFT often gives a metal weak moments that the real one lacks, so this one's may not be real."]}, "run_times": {"relaxation_and_ground_state": ["The learned potential PET-OMat, first guess at the structure, which DFT may not use (8 atoms): 7 s on 4 vCPUs (Intel Xeon).", "r²SCAN single point, 8 runs (8 atoms): from 14 s (250 k-points, light settings) to 32 s (700 k-points) on 4 vCPUs (AMD EPYC), summing to 2.7 min.", "r²SCAN single point, 6 runs (spin-polarised): from 19 s (8 atoms, 250 k-points, light settings) to 32 s (16 atoms, 350 k-points) on 16 vCPUs (AMD EPYC), summing to 2.4 min.", "r²SCAN relaxation, 4 runs: from 9 s (8 atoms, 320 k-points, 5 steps) to 2.3 min (16 atoms, 350 k-points, spin-polarised, 5 steps) on 16 vCPUs (AMD EPYC), summing to 2.9 min.", "r²SCAN single point with band energies (16 atoms, 350 k-points, bands at 190 k-points, spin-polarised): 84 s on 16 vCPUs (AMD EPYC).", "r²SCAN single point with density of states (16 atoms, 108 k-points, 864-point k-mesh for the density of states, spin-polarised): 38 s on 16 vCPUs (AMD EPYC).", "r²SCAN+SOC single point with density of states (16 atoms, 108 k-points, 864-point k-mesh for the density of states): 8.7 min on 16 vCPUs (AMD EPYC).", "Together these used 4.5 vCPU-hours."]}}